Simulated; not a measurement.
{"material": "amorphous Al₂Ti₂O₇ on SiGe₃", "family": "amorphous insulators on silicon, germanium and other cubic channels", "design": {"channel": "SiGe3", "host": "Al", "guest": "Ti", "share": 0.5, "nitrogen": 0}, "what": "one periodic stack of amorphous Al₂Ti₂O₇ and SiGe₃(001), with two interfaces", "formula": "Al24Ti24Ge64O100Si24", "method": "A stack is periodic, with two abrupt interfaces on SiGe₃(001), and has no native oxide, interlayer, hydrogen or fixed charge. The insulator has just enough extra anions to take the electrons of the faces' cut bonds. The channel is an unstrained, ordered cell of eight atoms, and not a random alloy. The insulator was melted and quenched between the faces by the learned potential PET-MAD, with every mass set to 25 u, under restraints that keep the channel whole, its back bonds free of anions, the anions apart and the film unpolarised. Then r²SCAN relaxed it for up to about eight steps at one k-point, with the channel's inner planes held, and lined up the two sides by the potentials at their atoms. The insulator's edges are medians over 6 cells of the glass alone, which PET-MAD quenched and r²SCAN relaxed. They are from PBE0 with 1/ε∞ of exact exchange, in one snapshot of PET-MAD's zero-point and 300 K vibrations. The channel's edges are HSE06's at r²SCAN's lattice, with the valence edge raised as spin–orbit coupling raises r²SCAN's. The code is our DFT code, but for the channel's lattice and spin–orbit shift and the glass's ε∞, which are VASP's.", "check_against_measurements": {"summary": "This method failed its check, against internal photoemission from one group on 12 channels and photoemission from seven groups on silicon. Between channels, a change in the insulator's conduction edge over the channel's valence edge was 0.68 eV off (root mean square), where 0.5 was allowed and predicting no change gives 0.70. A change of insulator was 0.69 eV off for electrons, against 0.64, and 0.87 for holes, against 0.92. Without silica, both were about twice as far off as predicting no change. Against internal photoemission, the conduction edges of insulators other than silica lay 0.5 eV too low on silicon, on average, and 0.5 eV too high on germanium. Barriers for holes were 0.7 eV too high on average, and Al₂O₃'s and HfO₂'s on silicon 0.9 to 2.3 eV too high. Nine of the alloy channels weren't compared, SiGe among them. The channel's gap, which the barrier for electrons subtracts, is unchecked, as are the density, the permittivity and the bonds.", "properties": {}}, "caveats": ["The potential feels no long-range field, and it sets where the ions near the interface end up, and so the interface's dipole. Melting eight pairs again in r²SCAN moved their mean barriers by up to 0.7 eV, and the standard errors leave that out.", "A stack has a gap if r²SCAN gives it over 0.3 eV at its one k-point. The others are averaged in, and the mean is unsound if they are the majority.", "By our own rule, a cell is partly crystallised if its cations' strongest Bragg peak is over half a perfect crystal's. Glassy ones have 0.15 to 0.4 of it, and some lie between.", "The hybrid's gaps of these glasses can miss those of real films by about 2 eV either way. Silica's is 9.9 eV against a measured 8.9 (Afanas'ev and Stesmans, 2000)."], "this_stack": {"electron_barrier_ev": 1.489, "hole_barrier_ev": 3.264, "r2scan_gap_at_one_k_point_ev": 0.872}, "mean_of_all_stacks": {"electron_barrier_ev": 1.042, "hole_barrier_ev": 3.712, "percent_with_a_gap": 100.0}, "partly_crystallised": false, "strongest_bragg_peak_of_the_cations": 0.223, "mean_atom_of_the_channel_faces": {"bonds_to_insulator_anions": 2.125, "bonds_to_insulator_cations": 0.188, "bonds_along_the_face": 0.0, "share_with_under_four_bonds": 0.0}, "largest_force_left_ev_angstrom": 0.251, "quench_ps": 14.1, "structure_from_learned_potential": {"lattice_angstrom": [[11.229, 0.0, 0.0], [0.0, 11.229, 0.0], [0.0, 0.0, 32.107]], "sites_fractional": [["Ge", 0.9849, 0.9891, 0.4313], ["Ge", 0.3236, 0.3009, 0.4527], ["Ge", 0.9752, 0.461, 0.433], ["Ge", 0.2454, 0.7468, 0.4302], ["Ge", 0.4594, 0.9736, 0.4423], ["Ge", 0.7548, 0.2489, 0.4283], ["Ge", 0.5159, 0.5008, 0.4277], ["Ge", 0.7169, 0.7127, 0.4406], ["Ge", 0.3667, 0.1334, 0.3985], ["Ge", 0.3689, 0.6143, 0.3894], ["Ge", 0.8747, 0.1201, 0.3865], ["Ge", 0.8675, 0.6181, 0.3944], ["Si", 0.1377, 0.3613, 0.396], ["Si", 0.1263, 0.8814, 0.3901], ["Si", 0.6344, 0.3759, 0.386], ["Si", 0.619, 0.8716, 0.3995], ["Si", 0.2509, 0.0053, 0.3505], ["Si", 0.2403, 0.4919, 0.3497], ["Si", 0.741, 0.9919, 0.3513], ["Si", 0.7528, 0.5014, 0.3471], ["Ge", 0.0062, 0.2534, 0.3493], ["Ge", 0.9987, 0.7493, 0.3513], ["Ge", 0.4992, 0.2472, 0.3505], ["Ge", 0.4993, 0.7512, 0.3514], ["Ge", 0.1264, 0.1236, 0.306], ["Ge", 0.3736, 0.3764, 0.306], ["Ge", 0.1264, 0.6236, 0.306], ["Ge", 0.3736, 0.8764, 0.306], ["Ge", 0.6264, 0.1236, 0.306], ["Ge", 0.8736, 0.3764, 0.306], ["Ge", 0.6264, 0.6236, 0.306], ["Ge", 0.8736, 0.8764, 0.306], ["Ge", 0.0014, 0.9986, 0.2613], ["Ge", 0.2486, 0.2514, 0.2613], ["Ge", 0.0014, 0.4986, 0.2613], ["Ge", 0.2486, 0.7514, 0.2613], ["Ge", 0.5014, 0.9986, 0.2613], ["Ge", 0.7486, 0.2514, 0.2613], ["Ge", 0.5014, 0.4986, 0.2613], ["Ge", 0.7486, 0.7514, 0.2613], ["Ge", 0.3736, 0.1236, 0.2176], ["Ge", 0.3736, 0.6236, 0.2176], ["Ge", 0.8736, 0.1236, 0.2176], ["Ge", 0.8736, 0.6236, 0.2176], ["Si", 0.1264, 0.3764, 0.2176], ["Si", 0.1264, 0.8764, 0.2176], ["Si", 0.6264, 0.3764, 0.2176], ["Si", 0.6264, 0.8764, 0.2176], ["Si", 0.2486, 0.9986, 0.1749], ["Si", 0.2486, 0.4986, 0.1749], ["Si", 0.7486, 0.9986, 0.1749], ["Si", 0.7486, 0.4986, 0.1749], ["Ge", 0.0014, 0.2514, 0.1749], ["Ge", 0.0014, 0.7514, 0.1749], ["Ge", 0.5014, 0.2514, 0.1749], ["Ge", 0.5014, 0.7514, 0.1749], ["Ge", 0.1264, 0.1236, 0.1312], ["Ge", 0.3736, 0.3764, 0.1312], ["Ge", 0.1264, 0.6236, 0.1312], ["Ge", 0.3736, 0.8764, 0.1312], ["Ge", 0.6264, 0.1236, 0.1312], ["Ge", 0.8736, 0.3764, 0.1312], ["Ge", 0.6264, 0.6236, 0.1312], ["Ge", 0.8736, 0.8764, 0.1312], ["Ge", 0.9982, 0.0057, 0.0851], ["Ge", 0.2475, 0.2556, 0.0828], ["Ge", 0.0007, 0.5023, 0.0872], ["Ge", 0.2472, 0.7553, 0.087], ["Ge", 0.4946, 0.0053, 0.0849], ["Ge", 0.7449, 0.2592, 0.0886], ["Ge", 0.4972, 0.505, 0.0841], ["Ge", 0.7425, 0.7593, 0.085], ["Ge", 0.3729, 0.1296, 0.037], ["Ge", 0.3707, 0.6362, 0.0406], ["Ge", 0.8719, 0.1436, 0.0447], ["Ge", 0.8784, 0.6354, 0.0455], ["Si", 0.1252, 0.391, 0.0406], ["Si", 0.1318, 0.8865, 0.0438], ["Si", 0.6329, 0.385, 0.0433], ["Si", 0.6211, 0.8886, 0.0403], ["Si", 0.2644, 0.9805, 0.9965], ["Si", 0.2191, 0.5435, 0.0], ["Si", 0.73, 0.0394, 0.0049], ["Si", 0.778, 0.4937, 0.0049], ["Ge", 0.9808, 0.2837, 0.9971], ["Ge", 0.0156, 0.7532, 0.0004], ["Ge", 0.5313, 0.2445, 0.9978], ["Ge", 0.4786, 0.7794, 0.9935], ["Ti", 0.7813, 0.2628, 0.6379], ["O", 0.1173, 0.115, 0.8774], ["O", 0.6467, 0.2669, 0.8559], ["Ti", 0.1745, 0.0557, 0.8153], ["Ti", 0.4038, 0.5349, 0.8432], ["Al", 0.6173, 0.4247, 0.56], ["O", 0.7398, 0.6054, 0.8818], ["Ti", 0.5977, 0.8754, 0.8005], ["Al", 0.8675, 0.9289, 0.7156], ["O", 0.7901, 0.982, 0.5178], ["O", 0.9289, 0.8526, 0.8758], ["Al", 0.1982, 0.2175, 0.745], ["O", 0.7749, 0.3832, 0.901], ["O", 0.2352, 0.8921, 0.54], ["Ti", 0.0058, 0.7813, 0.6617], ["O", 0.3145, 0.4736, 0.7918], ["Ti", 0.37, 0.8315, 0.5191], ["O", 0.8976, 0.3244, 0.7564], ["Al", 0.2205, 0.763, 0.8302], ["O", 0.5361, 0.5546, 0.8804], ["Ti", 0.4145, 0.0531, 0.7798], ["O", 0.4664, 0.7578, 0.6075], ["Al", 0.0896, 0.8893, 0.5587], ["Ti", 0.0101, 0.5028, 0.6029], ["O", 0.7104, 0.7796, 0.5904], ["Al", 0.4367, 0.1322, 0.5299], ["Al", 0.0224, 0.7404, 0.9014], ["O", 0.3315, 0.4287, 0.8769], ["O", 0.5902, 0.1598, 0.543], ["O", 0.1692, 0.5283, 0.7239], ["O", 0.8767, 0.4051, 0.9812], ["Ti", 0.3382, 0.3839, 0.6078], ["O", 0.4373, 0.2881, 0.6476], ["O", 0.2697, 0.247, 0.9349], ["O", 0.9631, 0.9535, 0.6725], ["Al", 0.0819, 0.2794, 0.6518], ["O", 0.838, 0.2102, 0.5265], ["O", 0.6912, 0.2464, 0.7721], ["Al", 0.1046, 0.8136, 0.7559], ["Ti", 0.7288, 0.6855, 0.7198], ["O", 0.7121, 0.8355, 0.9145], ["O", 0.3236, 0.0492, 0.8309], ["O", 0.4507, 0.9014, 0.7713], ["O", 0.0202, 0.2255, 0.9485], ["O", 0.9952, 0.0209, 0.8203], ["O", 0.6561, 0.7721, 0.7584], ["Al", 0.2118, 0.406, 0.6997], ["O", 0.7584, 0.9222, 0.8117], ["O", 0.5402, 0.819, 0.5272], ["Ti", 0.6616, 0.4531, 0.8546], ["O", 0.4562, 0.3855, 0.4596], ["O", 0.1525, 0.6885, 0.7861], ["O", 0.9853, 0.6296, 0.6348], ["O", 0.7637, 0.7357, 0.4956], ["Ti", 0.6046, 0.7129, 0.8958], ["O", 0.7574, 0.3254, 0.6889], ["Ti", 0.8688, 0.3777, 0.5185], ["Al", 0.9678, 0.1067, 0.8637], ["O", 0.153, 0.7618, 0.877], ["Al", 0.1729, 0.5382, 0.7768], ["O", 0.3536, 0.6809, 0.5326], ["Ti", 0.832, 0.5284, 0.9201], ["Ti", 0.9996, 0.0367, 0.6235], ["O", 0.5362, 0.4534, 0.8124], ["O", 0.9743, 0.5162, 0.4867], ["O", 0.1826, 0.0291, 0.9599], ["O", 0.0429, 0.2757, 0.5213], ["O", 0.7846, 0.4625, 0.8184], ["O", 0.2298, 0.3539, 0.5694], ["Al", 0.4288, 0.6348, 0.5779], ["O", 0.1793, 0.8928, 0.7984], ["O", 0.6332, 0.668, 0.6755], ["O", 0.836, 0.0862, 0.8948], ["O", 0.9099, 0.2481, 0.8473], ["O", 0.8942, 0.866, 0.4461], ["O", 0.7925, 0.5464, 0.744], ["Ti", 0.0628, 0.6388, 0.5128], ["O", 0.851, 0.7754, 0.6953], ["O", 0.0586, 0.8616, 0.6118], ["O", 0.8993, 0.7099, 0.8047], ["O", 0.4464, 0.0075, 0.4962], ["O", 0.0259, 0.054, 0.4783], ["O", 0.6406, 0.1335, 0.9814], ["Al", 0.6189, 0.05, 0.6893], ["O", 0.6931, 0.3383, 0.5988], ["O", 0.0274, 0.4858, 0.798], ["O", 0.4084, 0.1246, 0.584], ["O", 0.6754, 0.1571, 0.4622], ["Al", 0.1497, 0.1531, 0.9296], ["O", 0.1122, 0.5795, 0.5598], ["O", 0.6403, 0.1556, 0.645], ["O", 0.0218, 0.0316, 0.5617], ["O", 0.9942, 0.7945, 0.5261], ["Ti", 0.9021, 0.8706, 0.8153], ["O", 0.5023, 0.3217, 0.9509], ["O", 0.12, 0.2338, 0.7926], ["O", 0.603, 0.6071, 0.4559], ["O", 0.1622, 0.6796, 0.4706], ["Al", 0.7825, 0.2364, 0.8815], ["O", 0.5675, 0.046, 0.8095], ["Al", 0.5931, 0.1991, 0.8103], ["Ti", 0.3572, 0.3725, 0.9293], ["Al", 0.4666, 0.2673, 0.7017], ["Al", 0.7151, 0.1165, 0.5141], ["O", 0.9704, 0.5928, 0.9073], ["Al", 0.9782, 0.1327, 0.5225], ["Ti", 0.9809, 0.323, 0.8006], ["O", 0.2149, 0.3969, 0.4749], ["O", 0.4481, 0.2343, 0.7924], ["Ti", 0.7307, 0.368, 0.7419], ["O", 0.1143, 0.1384, 0.6345], ["O", 0.872, 0.135, 0.6223], ["Ti", 0.5988, 0.7858, 0.6363], ["O", 0.3654, 0.8876, 0.9808], ["O", 0.3226, 0.3143, 0.7266], ["O", 0.5822, 0.9231, 0.6605], ["O", 0.4985, 0.1198, 0.7168], ["O", 0.3561, 0.8404, 0.4571], ["Al", 0.4384, 0.3825, 0.7738], ["O", 0.351, 0.6808, 0.8356], ["O", 0.1977, 0.3909, 0.646], ["Ti", 0.8391, 0.9179, 0.9209], ["O", 0.8983, 0.4803, 0.5636], ["O", 0.5688, 0.7913, 0.8482], ["O", 0.5141, 0.7312, 0.9427], ["O", 0.8228, 0.977, 0.9738], ["O", 0.8665, 0.3497, 0.4533], ["O", 0.361, 0.5362, 0.6106], ["O", 0.123, 0.6416, 0.9836], ["O", 0.7153, 0.4121, 0.5171], ["O", 0.2511, 0.079, 0.7574], ["O", 0.9651, 0.89, 0.757], ["O", 0.7476, 0.0196, 0.7163], ["O", 0.5747, 0.5792, 0.5594], ["O", 0.9605, 0.3599, 0.6318], ["O", 0.1087, 0.2792, 0.7062], ["Ti", 0.5323, 0.2096, 0.6029], ["Al", 0.8658, 0.8612, 0.4999], ["Ti", 0.6534, 0.7245, 0.5431], ["O", 0.2912, 0.4874, 0.9618], ["Al", 0.1925, 0.312, 0.5205], ["O", 0.1118, 0.7791, 0.7018], ["O", 0.7366, 0.5749, 0.9654], ["O", 0.4799, 0.3534, 0.5715], ["Al", 0.8811, 0.5631, 0.7922], ["O", 0.9707, 0.8066, 0.9498], ["O", 0.321, 0.2164, 0.5032], ["O", 0.5421, 0.3831, 0.7297]]}, "structure_after_r2scan": {"lattice_angstrom": [[11.229, 0.0, 0.0], [0.0, 11.229, 0.0], [0.0, 0.0, 32.107]], "sites_fractional": [["Ge", 0.9855, 0.9762, 0.4292], ["Ge", 0.3765, 0.2964, 0.4634], ["Ge", 0.9881, 0.4455, 0.4336], ["Ge", 0.2538, 0.7441, 0.4275], ["Ge", 0.4547, 0.9757, 0.4426], ["Ge", 0.76, 0.2477, 0.431], ["Ge", 0.53, 0.5056, 0.436], ["Ge", 0.7329, 0.7195, 0.4416], ["Ge", 0.3592, 0.1526, 0.4001], ["Ge", 0.3753, 0.6015, 0.3918], ["Ge", 0.8735, 0.1165, 0.3879], ["Ge", 0.8759, 0.6088, 0.396], ["Si", 0.1456, 0.3369, 0.3943], ["Si", 0.1317, 0.8772, 0.3886], ["Si", 0.6375, 0.3777, 0.3901], ["Si", 0.618, 0.8696, 0.3992], ["Si", 0.2529, 0.0079, 0.3502], ["Si", 0.2388, 0.4856, 0.3504], ["Si", 0.7397, 0.9907, 0.3509], ["Si", 0.753, 0.5004, 0.3479], ["Ge", 0.0009, 0.251, 0.3484], ["Ge", 0.9983, 0.746, 0.3508], ["Ge", 0.5016, 0.2517, 0.3514], ["Ge", 0.4976, 0.747, 0.3517], ["Ge", 0.1264, 0.1236, 0.306], ["Ge", 0.3736, 0.3764, 0.306], ["Ge", 0.1264, 0.6236, 0.306], ["Ge", 0.3736, 0.8764, 0.306], ["Ge", 0.6264, 0.1236, 0.306], ["Ge", 0.8736, 0.3764, 0.306], ["Ge", 0.6264, 0.6236, 0.306], ["Ge", 0.8736, 0.8764, 0.306], ["Ge", 0.0014, 0.9986, 0.2613], ["Ge", 0.2486, 0.2514, 0.2613], ["Ge", 0.0014, 0.4986, 0.2613], ["Ge", 0.2486, 0.7514, 0.2613], ["Ge", 0.5014, 0.9986, 0.2613], ["Ge", 0.7486, 0.2514, 0.2613], ["Ge", 0.5014, 0.4986, 0.2613], ["Ge", 0.7486, 0.7514, 0.2613], ["Ge", 0.3736, 0.1236, 0.2176], ["Ge", 0.3736, 0.6236, 0.2176], ["Ge", 0.8736, 0.1236, 0.2176], ["Ge", 0.8736, 0.6236, 0.2176], ["Si", 0.1264, 0.3764, 0.2176], ["Si", 0.1264, 0.8764, 0.2176], ["Si", 0.6264, 0.3764, 0.2176], ["Si", 0.6264, 0.8764, 0.2176], ["Si", 0.2486, 0.9986, 0.1749], ["Si", 0.2486, 0.4986, 0.1749], ["Si", 0.7486, 0.9986, 0.1749], ["Si", 0.7486, 0.4986, 0.1749], ["Ge", 0.0014, 0.2514, 0.1749], ["Ge", 0.0014, 0.7514, 0.1749], ["Ge", 0.5014, 0.2514, 0.1749], ["Ge", 0.5014, 0.7514, 0.1749], ["Ge", 0.1264, 0.1236, 0.1312], ["Ge", 0.3736, 0.3764, 0.1312], ["Ge", 0.1264, 0.6236, 0.1312], ["Ge", 0.3736, 0.8764, 0.1312], ["Ge", 0.6264, 0.1236, 0.1312], ["Ge", 0.8736, 0.3764, 0.1312], ["Ge", 0.6264, 0.6236, 0.1312], ["Ge", 0.8736, 0.8764, 0.1312], ["Ge", 0.0003, 0.0021, 0.0859], ["Ge", 0.2496, 0.252, 0.0837], ["Ge", 0.0014, 0.5003, 0.0875], ["Ge", 0.2506, 0.7508, 0.0872], ["Ge", 0.4959, 0.0017, 0.0852], ["Ge", 0.7492, 0.2539, 0.0886], ["Ge", 0.5002, 0.5011, 0.0851], ["Ge", 0.7445, 0.7558, 0.0856], ["Ge", 0.3718, 0.1233, 0.0373], ["Ge", 0.3737, 0.6282, 0.0409], ["Ge", 0.873, 0.1332, 0.044], ["Ge", 0.8762, 0.6293, 0.0448], ["Si", 0.1247, 0.3831, 0.0417], ["Si", 0.1316, 0.8796, 0.0446], ["Si", 0.6323, 0.3776, 0.0439], ["Si", 0.6206, 0.8803, 0.0407], ["Si", 0.2651, 0.9712, 0.9982], ["Si", 0.2223, 0.532, 0.0018], ["Si", 0.7295, 0.0281, 0.0051], ["Si", 0.7765, 0.484, 0.0055], ["Ge", 0.9823, 0.2741, 0.9983], ["Ge", 0.0202, 0.7424, 0.0019], ["Ge", 0.5321, 0.2356, 0.9994], ["Ge", 0.4798, 0.7706, 0.9937], ["Ti", 0.7972, 0.2399, 0.6388], ["O", 0.1207, 0.0921, 0.879], ["O", 0.6529, 0.2394, 0.8578], ["Ti", 0.1865, 0.025, 0.8131], ["Ti", 0.409, 0.5081, 0.8434], ["Al", 0.6266, 0.4079, 0.5624], ["O", 0.7432, 0.5758, 0.8817], ["Ti", 0.6115, 0.8452, 0.7996], ["Al", 0.8742, 0.8894, 0.7153], ["O", 0.8003, 0.9788, 0.5204], ["O", 0.9353, 0.8306, 0.876], ["Al", 0.2112, 0.1878, 0.7443], ["O", 0.7858, 0.3562, 0.9013], ["O", 0.2508, 0.8779, 0.542], ["Ti", 0.0258, 0.7494, 0.6607], ["O", 0.3205, 0.4436, 0.7921], ["Ti", 0.3802, 0.8142, 0.5177], ["O", 0.905, 0.2899, 0.7561], ["Al", 0.2258, 0.7323, 0.8297], ["O", 0.54, 0.5278, 0.8819], ["Ti", 0.4277, 0.0229, 0.7773], ["O", 0.4679, 0.7287, 0.6113], ["Al", 0.1037, 0.8724, 0.5592], ["Ti", 0.0856, 0.4848, 0.598], ["O", 0.7163, 0.749, 0.5898], ["Al", 0.448, 0.1102, 0.5349], ["Al", 0.0271, 0.7196, 0.9021], ["O", 0.3285, 0.4104, 0.8773], ["O", 0.5992, 0.1454, 0.5482], ["O", 0.1785, 0.4961, 0.7232], ["O", 0.8769, 0.3951, 0.983], ["Ti", 0.3449, 0.3636, 0.6045], ["O", 0.4362, 0.2774, 0.649], ["O", 0.2671, 0.2332, 0.9372], ["O", 0.9696, 0.9186, 0.6729], ["Al", 0.0747, 0.25, 0.6541], ["O", 0.8533, 0.2002, 0.5326], ["O", 0.6989, 0.2141, 0.7752], ["Al", 0.1154, 0.7821, 0.7552], ["Ti", 0.74, 0.6501, 0.7182], ["O", 0.7226, 0.801, 0.9155], ["O", 0.3332, 0.0179, 0.8297], ["O", 0.4672, 0.8718, 0.769], ["O", 0.0196, 0.2148, 0.9498], ["O", 0.0094, 0.988, 0.8196], ["O", 0.6734, 0.7386, 0.758], ["Al", 0.2197, 0.3761, 0.6974], ["O", 0.7698, 0.8945, 0.8116], ["O", 0.5461, 0.8048, 0.5312], ["Ti", 0.6673, 0.4264, 0.8557], ["O", 0.4874, 0.4062, 0.4771], ["O", 0.1572, 0.6561, 0.7861], ["O", 0.0384, 0.5956, 0.6349], ["O", 0.7776, 0.7379, 0.4972], ["Ti", 0.6076, 0.6863, 0.8968], ["O", 0.7542, 0.2804, 0.6917], ["Ti", 0.8958, 0.3623, 0.5211], ["Al", 0.9757, 0.0751, 0.8622], ["O", 0.1566, 0.7337, 0.8763], ["Al", 0.1799, 0.5064, 0.7759], ["O", 0.3643, 0.6639, 0.5317], ["Ti", 0.8355, 0.504, 0.9212], ["Ti", 0.9956, 0.0063, 0.6241], ["O", 0.54, 0.4237, 0.8141], ["O", 0.9955, 0.5024, 0.4878], ["O", 0.1804, 0.0173, 0.9621], ["O", 0.0607, 0.2446, 0.5154], ["O", 0.7876, 0.4335, 0.8184], ["O", 0.2155, 0.3648, 0.5674], ["Al", 0.4329, 0.6138, 0.5777], ["O", 0.1925, 0.8608, 0.7967], ["O", 0.6429, 0.6328, 0.6744], ["O", 0.8439, 0.06, 0.8938], ["O", 0.9179, 0.2177, 0.8454], ["O", 0.8884, 0.8552, 0.4437], ["O", 0.8011, 0.5118, 0.7438], ["Ti", 0.0734, 0.6359, 0.5102], ["O", 0.8675, 0.7342, 0.6944], ["O", 0.068, 0.8361, 0.6113], ["O", 0.9053, 0.6763, 0.8075], ["O", 0.4568, 0.995, 0.498], ["O", 0.0142, 0.0116, 0.4821], ["O", 0.6399, 0.1239, 0.9831], ["Al", 0.6252, 0.0164, 0.6906], ["O", 0.6878, 0.3159, 0.6033], ["O", 0.0333, 0.4535, 0.797], ["O", 0.4147, 0.1093, 0.5884], ["O", 0.683, 0.1655, 0.4685], ["Al", 0.147, 0.1386, 0.9305], ["O", 0.1383, 0.5952, 0.5581], ["O", 0.6294, 0.1265, 0.6485], ["O", 0.0314, 0.0123, 0.5634], ["O", 0.0047, 0.7868, 0.5251], ["Ti", 0.9124, 0.8379, 0.8153], ["O", 0.5, 0.3107, 0.9522], ["O", 0.1328, 0.2021, 0.7919], ["O", 0.6145, 0.6189, 0.4613], ["O", 0.172, 0.6809, 0.4697], ["Al", 0.7929, 0.2106, 0.8807], ["O", 0.5755, 0.0155, 0.8101], ["Al", 0.5979, 0.1696, 0.8127], ["Ti", 0.3548, 0.3579, 0.9303], ["Al", 0.4771, 0.2395, 0.7014], ["Al", 0.7259, 0.1132, 0.5182], ["O", 0.9727, 0.5741, 0.911], ["Al", 0.9842, 0.1101, 0.5237], ["Ti", 0.9924, 0.2898, 0.7992], ["O", 0.242, 0.3756, 0.4723], ["O", 0.4544, 0.2044, 0.7937], ["Ti", 0.7364, 0.3331, 0.7434], ["O", 0.1071, 0.1095, 0.6368], ["O", 0.8591, 0.0924, 0.624], ["Ti", 0.606, 0.753, 0.6361], ["O", 0.3667, 0.8792, 0.9823], ["O", 0.3318, 0.2861, 0.7262], ["O", 0.5922, 0.8873, 0.6624], ["O", 0.5041, 0.0899, 0.7186], ["O", 0.3637, 0.8343, 0.4565], ["Al", 0.4442, 0.3525, 0.7745], ["O", 0.359, 0.6551, 0.8352], ["O", 0.1856, 0.3676, 0.6433], ["Ti", 0.8436, 0.8935, 0.9217], ["O", 0.9615, 0.4382, 0.5667], ["O", 0.5801, 0.7638, 0.8476], ["O", 0.5143, 0.7181, 0.9427], ["O", 0.8151, 0.961, 0.9726], ["O", 0.878, 0.3398, 0.4564], ["O", 0.3549, 0.516, 0.6103], ["O", 0.128, 0.6323, 0.9858], ["O", 0.7459, 0.411, 0.5267], ["O", 0.2622, 0.0479, 0.7561], ["O", 0.973, 0.8524, 0.7569], ["O", 0.7527, 0.9792, 0.7176], ["O", 0.5785, 0.5602, 0.5607], ["O", 0.9426, 0.3131, 0.6383], ["O", 0.1201, 0.2499, 0.7065], ["Ti", 0.5418, 0.1926, 0.6069], ["Al", 0.8828, 0.866, 0.4991], ["Ti", 0.6609, 0.7044, 0.5408], ["O", 0.2913, 0.4741, 0.9632], ["Al", 0.2038, 0.2982, 0.5184], ["O", 0.1299, 0.7545, 0.7013], ["O", 0.7338, 0.5568, 0.9642], ["O", 0.4816, 0.3427, 0.5723], ["Al", 0.8865, 0.5313, 0.7922], ["O", 0.9773, 0.7928, 0.9502], ["O", 0.3425, 0.2099, 0.5119], ["O", 0.5505, 0.3522, 0.7314]]}, "definitions": "The barrier for holes is the channel's valence edge less the insulator's, and that for electrons is the insulator's conduction edge less the channel's. By our own rule, the glass's valence edge passes over one filled level for every 20 anions, which in oxides usually puts it 0.2 to 0.7 eV under the highest, and with nitrogen can put it further. Its conduction edge passes over up to as many empty levels that are spread over fewer than ten atoms.", "run_times": ["r²SCAN and HSE06 on the channel's crystal in our DFT code (8 atoms): 227 s on 16 vCPUs (AMD EPYC).", "melt, quench and vibrations of the glass with PET-MAD, 6 runs (110 atoms): 818 to 1,363 s each on 4 vCPUs (Intel Xeon).", "r²SCAN relaxation of the glass in our DFT code, 6 runs (110 atoms): 114 to 442 s each on 16 vCPUs (AMD EPYC, Intel Xeon).", "levels of the glass in our DFT code, once with HSE06 and twice with dielectric-dependent PBE0, 6 runs (110 atoms): 258 to 387 s each on 16 vCPUs (AMD EPYC, Intel Xeon).", "melt and quench of the insulator on the channel with PET-MAD, 10 runs (236 atoms): 584 to 3,032 s each on 16 vCPUs (AMD EPYC, Intel Xeon).", "r²SCAN relaxation of the stack in our DFT code, 10 runs (236 atoms): 158 to 423 s each on 16 vCPUs (AMD EPYC, Intel Xeon)."]}